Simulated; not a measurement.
{"formula": "RbSrAlF6", "space_group": "Imma", "property": "refractive index and optical absorption", "method": {"name": "r²SCAN by independent particles, moved to HSE06's gap, without excitons, local fields, phonons or spin–orbit coupling", "program": "dft", "known_error": "In our tests on 54 crystals with direct gaps over 1.2 eV, it missed the refractive index measured below the gap by 3% on average, while Abbe numbers were about a quarter too high, and absorption near the edge was often only half the measured."}, "notes": ["The onsets rest on HSE06's gap, which is too narrow in such halides, and leave out excitons, which lower a real edge and so take back part of that error. In our tests on five, that gap lay from 1.5 eV under the measured edge of absorption to 0.3 above it.", "The remaining notes are on the crystal's structure and ground state.", "The gap of a halide in r²SCAN is typically 25 to 35% too narrow, by our tests."], "structure": {"cell": {"a": 7.222, "b": 7.956, "c": 9.888}, "sites": [["Rb", "4e", 0, 0.25, 0.5932], ["Sr", "4a", 0, 0, 0], ["Al", "4c", 0.25, 0.25, 0.25], ["F", "4e", 0, 0.25, 0.2013], ["F", "4e", 0, 0.25, 0.8735], ["F", "16j", 0.2167, 0.0916, 0.3754]], "relaxed_in": "r²SCAN", "starting_structure": "a calculated one from the Alexandria database"}, "values": {"refractive_index_at_long_wavelengths": 1.4, "electronic_permittivity": 1.97, "refractive_index_at_589_nm": 1.41, "birefringence_at_long_wavelengths": 0.004, "birefringence_at_589_nm": 0.004, "abbe_number": 120, "onset_of_direct_absorption_at_1_per_μm_eV": 9.08, "onset_above_band_gap_eV": 0.16, "onset_of_direct_absorption_at_10_per_μm_eV": 10.0, "direct_absorption_at_589_nm_per_μm": 0, "efficiency_of_an_ideal_solar_cell_0.5_μm_thick_by_direct_absorption_percent": 0.0}, "ground_state": {"method": "r²SCAN", "program": "dft", "energy_above_hull_meV_per_atom": 24, "magnetic_order": "none"}, "notes_on_the_results": {"notes": ["Every transition is moved up by 1.31 eV, which makes the least direct gap 8.93 eV, as in HSE06. That is also its band gap, to within 0.02 eV.", "The transition across r²SCAN's least direct gap, at Γ, is weak: its Kane energy 2|p|²/m is 0.68 eV, as a mean over polarisations (0.00 along a, 2.0 along b and 0.00 along c). The first transition at that point whose mean Kane energy is 1 eV or more lies 0.62 eV higher.", "Some polarisation reaches 1 per μm at 8.97 eV, and at 9.16 eV all of them do, a spread of 0.19 eV. By axis, it is first reached at 9.16 eV along a, 8.97 eV along b and 9.07 eV along c.", "Up to 16 eV, the mean ε₂, smoothed by 0.1 eV, has peaks of 1.6 at 12.1 eV, 1.3 at 13.1 eV and 1.5 at 14.6 eV."]}, "run_times": {"this_property": ["HSE06 single point with band energies (18 atoms, 3×3×3 k-mesh, bands at 5 k-points): 19 s on 16 vCPUs (Intel Xeon).", "r²SCAN single point with independent-particle optics (18 atoms, 4×4×4 k-mesh, 146 bands, k·p interpolation between the k-points): 1.7 min on 4 vCPUs (Intel Xeon).", "r²SCAN single point with independent-particle optics (18 atoms, 4×4×4 k-mesh, 1 k-point for the optics, 57 empty bands): 30 s on 4 vCPUs (Intel Xeon).", "Together these used 14 vCPU-minutes."]}}